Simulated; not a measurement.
{"formula": "UNbO5", "space_group": "P222_1", "property": "magnetic ground state among collinear orders", "method": {"name": "r²SCAN+U (U = 1 eV on uranium)", "program": "dft", "known_error": "On oxides and halides of Ce and uranium we have tested it on only two measured magnets, which are too few to give its error."}, "notes": ["The moments are spins alone, and a site's is that within a sphere whose radius is about 0.4 of its atom's shortest bond.", "The values with spin–orbit coupling rest on a further run, with no atom moved and the spins started along c. All the others leave it out. A small change in an actinide's spin doesn't show that the coupling matters little.", "The moments on uranium are the spins alone, without the orbital moment, which opposes the spin and is usually as large or larger. The real moments on uranium, and their order, may be quite different, or they may vanish.", "In our tests on UO₂, CeO₂ and CeF₃, the gap in r²SCAN+U was about 1 to 3 eV too narrow (against the measured gaps in Chen and Kaltsoyannis, J. Phys. Chem. C 126, 11426, 2022; Lukens et al., Chemical Science, 2023; and Itoh et al., Journal of Luminescence, 2009).", "With spin–orbit coupling a gap in r²SCAN+U is usually too narrow, so it needn't be nearer the real one than the gap without."], "caution": "Some of these results are doubtful; see the notes after them.", "structure": {"cell": {"a": 4.105, "b": 6.464, "c": 7.465}, "sites": [["U", "2c", 0, 0.4569, 0.25], ["Nb", "2a", 0.9174, 0, 0], ["O", "2a", 0.4877, 0, 0], ["O", "2c", 0, 0.0857, 0.25], ["O", "2d", 0.5, 0.4512, 0.25], ["O", "4e", 0.0104, 0.304, 0.5437]], "relaxed_in": "r²SCAN+U (U = 1 eV on uranium)", "starting_structure": "a calculated one from the Materials Project"}, "values": {"magnetic_order": "antiferromagnetic", "kind_of_order_is_decided_in_this_method": true, "net_moment_μB_per_formula_unit": 0.0, "site_moments_μB": {"U": [0.88, -0.88]}, "with_spin_orbit": {"sizes_of_spin_moments_μB": {"U": 0.81}}, "without_it_on_the_same_k_points": {"sizes_of_spin_moments_μB": {"U": 0.88}}, "list_of_orders": [{"order": "the ground state's order (spins opposed in all of the U–U pairs at 3.77 Å, all at 4.10 Å and none at 6.46 Å)", "energy_meV_per_magnetic_atom": -10.9}, {"order": "spins opposed in all of the U–U pairs at 3.77 Å, all at 4.10 Å and all at 6.46 Å", "energy_meV_per_magnetic_atom": -10.8}, {"order": "spins opposed in half of the U–U pairs at 3.77 Å, all at 4.10 Å and none at 6.46 Å", "energy_meV_per_magnetic_atom": -10.2}, {"order": "spins opposed in half of the U–U pairs at 3.77 Å, all at 4.10 Å and all at 6.46 Å", "energy_meV_per_magnetic_atom": -10.2}, {"order": "parallel spins", "energy_meV_per_magnetic_atom": 0}]}, "ground_state": {"method": "r²SCAN+U", "program": "dft", "energy_above_hull_meV_per_atom": 0}, "notes_on_the_results": {"notes": ["By their coarse meshes of k-points, the list's energies can be several meV off.", "Spins are opposed in all of the U–U pairs at 3.77 Å and in all at 4.10 Å. The spins form alternating (102) layers, 2.8 Å apart. The pairs that O bridges at over 140° are U–O–U at 4.10 Å (178°), all opposed.", "This is the lowest state found from 13 collinear starts. The list's distances and energies, per U, are from rougher runs with fewer k-points, on the structure relaxed from parallel spins. With the full k-points, and relaxed only where that promised a gain, this state lies 10.9 meV per U below parallel spins. Relaxing this order promised next to no gain, so its structure is the one to which the parallel start relaxed. The list leaves out further states, from −9.5 up.", "The electrons with a U may settle in several states, and this is the lowest that a search found in this cell."]}}